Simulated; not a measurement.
{"formula": "Cu2HgSiTe3S", "space_group": "Cm", "property": "point defect", "of": {"defect": "Hg vacancy"}, "method": {"name": "HSE06 supercell at one k-point, with the atoms held where r²SCAN+rVV10 left them after a search in PBEsol, and corrected for its size", "program": "VASP 6.6.1, with our DFT code for the band gap and the permittivities, our DFT code for the step to the valence-band top, and pydefect 0.10.1 for the correction", "known_error": "This sort of defect wasn't checked systematically, but donors' levels deeper than 0.1 eV were 0.3 eV from measured ones on average, and anion vacancies' 0.5 eV. Any check of this hybrid's levels against measurement, here or in the notes, used r²SCAN's step from the supercell's highest filled level to the valence-band top. None was repeated with the hybrid's own step, which is used here. That step is calculated in our DFT code, and is taken to be the same in VASP."}, "notes": ["At a charge of 0 or above, the vacancy's holes can bond the anions around it in many ways. So further starting structures brought those anions together, or moved one towards the empty site. The most promising new structures, if any, were also relaxed in r²SCAN+rVV10, and count where it finds them clearly lower. A still lower one isn't ruled out.", "The remaining notes are on the crystal's structure and ground state.", "r²SCAN+rVV10 puts Cu's and Ag's filled d levels too high, so such a compound's gap is typically 0.6 to 1.1 eV too narrow, and can close."], "caution": "Some of these results are doubtful; see the notes after them.", "structure": {"cell": {"a": 8.411, "b": 8.466, "c": 7.002, "beta": 125.91}, "sites": [["Cu", "4b", 0, 0.2233, 0], ["Hg", "2a", 0.5018, 0, 0.4775], ["Si", "2a", 0.0093, 0, 0.455], ["Te", "2a", 0.6353, 0, 0.1895], ["Te", "4b", 0.1296, 0.2261, 0.7465], ["S", "2a", 0.0992, 0, 0.2227]], "relaxed_in": "r²SCAN+rVV10", "starting_structure": "a calculated one from the Open Quantum Materials Database"}, "values": {"host_band_gap_eV": 0.79, "stable_charges": [0, -1, -2], "further_charges_may_be_stable": true, "transition_levels": [{"charges": "0/-1", "above_valence_band_eV": null, "below_conduction_band_eV": null}, {"charges": "-1/-2", "above_valence_band_eV": null, "below_conduction_band_eV": null}]}, "ground_state": {"method": "r²SCAN+rVV10", "program": "our DFT code", "energy_above_hull_meV_per_atom": 45, "magnetic_order": "none"}, "notes_on_the_results": {"notes": ["Charges from +2 to −2 were calculated, in a supercell of 48 atoms whose images lie 11.0 Å apart. There, at one mean-value k-point, away from Γ, VASP relaxed 25 defect structures with PBEsol, and then, with r²SCAN+rVV10, the best at each charge that the defect held. A relaxation stops, often at its first step in the second functional, once it is predicted to gain under 4 meV more in the first or 8 meV in the second, and that gain is counted. One that runs out of steps may have up to 50 meV left. The size correction (after Kumagai and Oba) uses a static permittivity of 12.1 to 16.6 by axis, from our DFT code's perturbation theory with r²SCAN. That functional gives this crystal a direct gap of only 0.38 eV, so the permittivity is a rough one, from a coarse k-mesh that avoids the points of high symmetry.", "VASP then ran HSE06 on three of the defect's structures and on the perfect cell, with the atoms held. Those are the states that were stable in r²SCAN or might become so, and the hybrid hasn't tested any other charge. The valence-band top is the perfect cell's highest level, moved by HSE06's own step from its k-point to the true top, and the gap of 0.8 eV is HSE06's by our DFT code. These values leave out spin–orbit coupling, which narrows the ground state's gap by 0.06 eV. The step from the perfect cell's highest filled level to the valence-band top is 0.44 eV, by two HSE06 runs in our DFT code on r²SCAN+rVV10's structures: the perfect supercell at its one k-point, and the crystal's own cell on a k-mesh. Having only one k-point shifts that level, usually downwards through the exact exchange, and counting the step from it cancels that error.", "A carrier is widely spread in the hybrid. In so small a cell its exchange with itself and the size correction then make its level too deep, so that isn't settled. In our tests such acceptors came out 0.15 to 0.35 eV deeper than measured.", "As the Fermi level rises through the gap, the defect's charge goes from 0 to −1, then −2. (0/−1) isn't settled: at a charge of 0, a further hole may well be held like the one before it, but this method can't show by how much. (−1/−2) isn't settled, and came out 0.19 eV above the valence-band top and 0.60 eV below the conduction-band bottom. It isn't known whether the defect can turn positive.", "Counting from the valence-band top, the study from r²SCAN+rVV10's energies, in the same gap, has (0/−1) shallow, about 0.021 eV from the valence-band top by a hydrogen-like model; (−1/−2) shallow, about 0.085 eV from the valence-band top by a hydrogen-like model.", "At a charge of −2, its nearest S (at first 2.75 Å away) moves about 0.05 Å inwards, and its 3 nearest Te (at first 2.78 to 2.83 Å away) move about 0.3 Å inwards. At a charge of −1, with one unpaired electron and 33% of the atoms' spin on two Te, its nearest S (at first 2.75 Å away) moves about 0.05 Å inwards, and its 3 nearest Te (at first 2.78 to 2.83 Å away) move about 0.3 Å inwards.", "At a charge of −1 a carrier has a wide orbital, which in so small a cell gains up to 0.11 eV too much by exchange with itself, so it may be bound that much less.", "These further numbers aren't settled. By HSE06's own states, at 0, −1 and −2, (0/−1) lies 0.12 eV inside the valence band. The energy of so spread a hole depends on the cell. At its one k-point, the perfect crystal's highest filled level lies 0.44 eV below the valence-band top, and the hole gains up to 0.11 eV by exchange with itself."]}, "run_times": {"this_property": ["Our DFT code, r²SCAN single point, 2 runs (8 atoms): 10 s (48 k-points) and 29 s (200 k-points) on 4 vCPUs (AMD EPYC).", "Our DFT code, r²SCAN single point with band energies (8 atoms, 120 k-points, bands at 172 k-points): 16 s on 16 vCPUs (AMD EPYC).", "Our DFT code, r²SCAN single point with band energies (8 atoms, 120 k-points, bands at 10 k-points): 18 s on 4 vCPUs (AMD EPYC).", "Our DFT code, HSE06 single point with band energies, 2 runs (8 atoms, 75 k-points): 2.0 min (bands at 2 k-points) and 2.6 min (bands at 5 k-points) on 16 vCPUs (AMD EPYC).", "Our DFT code, HSE06 single point (8 atoms, 75 k-points): 38 s on 16 vCPUs (AMD EPYC).", "Our DFT code, r²SCAN single point with band energies (8 atoms, 100 k-points, bands at 4 k-points): 21 s on 4 vCPUs (Intel Xeon Platinum 8488C).", "Our DFT code, r²SCAN DFPT permittivity and Born charges with their ground state (8 atoms, 45 k-points): 9.5 min on 4 vCPUs (Intel Xeon 6975P-C).", "Our DFT code, r²SCAN DFPT Γ-point phonons with their ground state (8 atoms, 45 k-points): 36 min on 4 vCPUs (AMD EPYC 9R45).", "pydefect, finite-size charge corrections, 19 runs: 2 to 3 s each on 4 vCPUs, summing to 44 s.", "Our DFT code, HSE06 single point of the perfect supercell for the step to the valence-band top (48 atoms, 1 k-point): 34 s on 16 vCPUs (Intel Xeon).", "Our DFT code, HSE06 single point with band edges for the step to the valence-band top (8 atoms, 125 k-points): 43 s on 16 vCPUs (Intel Xeon).", "Its runs, timed or not, include those on the perfect crystal, and the semilocal search for the defect's structures."]}}